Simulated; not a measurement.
{"formula": "BaCo2Si2O7", "space_group": "C2/c", "property": "orbital make-up of the electronic states", "method": {"name": "r²SCAN+U (U = 2.3 eV on Co), with Löwdin's projections of the states", "program": "our DFT code", "known_error": "In our tests on eleven compounds of Cr to Ni, VASP's U, which acts on other orbitals than our DFT code's, gave the d states 1 to 9 points more of the valence edge, in one made the lowest empty state another band's, and moved the d states' centre up by up to 0.4 eV and the anion's p down by up to 0.6 in the five where those were compared, while another choice of orbitals often changes a share by 10 to 60% of itself."}, "notes": ["Our DFT code projects the states on free atoms' orbitals, made orthogonal by Löwdin's method, and our own script averages over energy, so counts and shares are approximate.", "A shell's centre is the mean energy of the middle 80% of its filled states, over all its element's atoms, and its marks are the means around their 10% and 90% points. Its count includes its share of the bonds, so a formally empty shell has one too.", "What a shell has below the lowest energy that is counted, as in the 2s bands of N, O and F, is left out, so its count can be short.", "Energies are from the valence-band top, and states are counted down to −12 eV, or −17 for Ba 5p. A shell may have gaps between its marks, so its centre is a mean and needn't be a level. Weight in a distant band can pull a mark far out, and the centre too.", "The U lowers the filled states of the shell that it acts on and raises the empty ones, so these figures depend on its size.", "The shares of the highest filled and the lowest empty state are means over any states that are degenerate with them. Those within 0.3 eV can differ, since a flatter band nearby can outweigh that state.", "The rest of the states lies in shells that aren't named, such as most elements' outer s, or in no orbital, as between the atoms. Most metals' empty p shells aren't projected on, so their neighbours' counts and shares take in part of that weight.", "The empty d shell of Ba is projected on for the shares, and not for the counts.", "The d shell of Ba is wide enough to take in part of the neighbours' states, so its weight in the filled states can be too high.", "These states are calculated without spin–orbit coupling, which would split Ba 5p.", "The remaining notes are on the crystal's structure and ground state.", "In our tests on oxides, the gap in r²SCAN with a U missed measured ones by 0.5 eV on average, and was about as often too wide as too narrow.", "r²SCAN+U can choose the wrong magnetic order, or give one to a crystal that really has none."], "caution": "The crystal's structure or ground state is in some doubt; see the notes after the results.", "structure": {"cell": {"a": 7.246, "b": 12.814, "c": 13.745, "beta": 90.22}, "sites": [["Ba", "8f", 0.1982, 0.0185, 0.1222], ["Co", "4e", 0, 0.229, 0.25], ["Co", "4e", 0, 0.7728, 0.25], ["Co", "8f", 0.0315, 0.2294, 0.5105], ["Si", "8f", 0.1765, 0.3938, 0.6186], ["Si", "8f", 0.2097, 0.3773, 0.134], ["O", "8f", 0.0043, 0.3185, 0.8668], ["O", "8f", 0.0726, 0.2786, 0.1156], ["O", "8f", 0.0879, 0.4867, 0.1221], ["O", "8f", 0.1238, 0.111, 0.9436], ["O", "8f", 0.1692, 0.1153, 0.2977], ["O", "8f", 0.219, 0.1357, 0.7544], ["O", "8f", 0.2494, 0.1357, 0.489]], "relaxed_in": "r²SCAN+U (U = 2.3 eV on Co)", "starting_structure": "a measured one from the Crystallography Open Database"}, "values": {"filled_shells": {"Ba 5p": {"electrons_per_atom": 5.9, "centre_eV": -11.19, "lower_mark_eV": -11.3, "upper_mark_eV": -10.3}, "Co 3d": {"electrons_per_atom": 7.2, "centre_eV": -2.52, "lower_mark_eV": -5.3, "upper_mark_eV": -0.3}, "Si 3p": {"electrons_per_atom": 0.9, "centre_eV": -5.0, "lower_mark_eV": -6.9, "upper_mark_eV": -2.5}, "O 2p": {"electrons_per_atom": 5.2, "centre_eV": -3.47, "lower_mark_eV": -6.3, "upper_mark_eV": -1.2}}, "shares_within_0.3_eV_of_the_valence_band_top_percent": {"Co 3d": 67, "O 2p": 30, "Ba 5d": 1, "the rest": 1}, "shares_within_0.3_eV_of_the_conduction_band_bottom_percent": {"Co 3d": 87, "O 2p": 5, "Ba 5d": 3, "Si 3p": 1, "the rest": 4}, "shares_of_the_highest_filled_state_percent": {"Co 3d": 54, "O 2p": 43, "Ba 5d": 1, "the rest": 2}, "shares_of_the_lowest_empty_state_percent": {"Co 3d": 88, "O 2p": 6, "Ba 5d": 3, "Si 3p": 1, "the rest": 3}}, "ground_state": {"method": "r²SCAN+U", "program": "our DFT code", "energy_above_hull_meV_per_atom": 0, "magnetic_order": "ferrimagnetic"}, "notes_on_the_results": {"notes": ["The highest energy at which Ba 5p holds most of the states is −11.02 eV, and the next band begins 2.70 eV above that.", "The remaining notes are on the crystal's structure and ground state.", "Its opposed Co moments are equal, as in an antiferromagnet, and it counts as ferrimagnetic only because no symmetry relates their sites.", "The electrons with a U may settle in several states, and this is the lowest that a search found in this cell."]}, "run_times": {"this_property": ["Our DFT code, r²SCAN+U single point with density of states, 2 runs (48 atoms, 48 k-points, 324-point k-mesh for the density of states, spin-polarised): 5.4 to 6.4 min each on 16 vCPUs (AMD EPYC).", "Of these, the runs added for the analysis of the shells (methods run: r²SCAN+U) used 87 vCPU-minutes.", "Of these, the runs added for the analysis of the band edges (methods run: r²SCAN+U) used 1.7 vCPU-hours.", "A calculation may also rest on runs that weren't added for it."]}}